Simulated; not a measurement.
{"formula": "TaNi2Pt8", "space_group": "C2/m", "property": "relaxed structure and formation energy", "method": {"name": "r²SCAN", "program": "our DFT code", "known_error": "On magnetic metals in our tests, it missed measured formation enthalpies by 0.08 eV per atom and volumes by 2% on average. Its competing phases and elements may have used any of our builds. Put on one zero, their energies agreed within 0.13 meV per atom in nine of ten, but about one magnetic run in fifty ended in another state."}, "notes": ["A learned potential took the relaxation's first steps, and DFT finished it. No distortion of lower symmetry was looked for, except any that an order of spins or orbitals brings, so the crystal may be unstable against one.", "The values with spin–orbit coupling rest on a further run, with no atom moved and the spins started along c. All the others leave it out. In our tests on six compounds, our DFT code and VASP differed by 0.01 eV per atom on average in the coupling's effect on the formation energy.", "The hull is built from a list of measured and predicted phases of these elements, in the same method. Most of those were relaxed by a learned potential and then loosely by DFT, which in a few left the potential's cell as it was.", "In our tests the cohesive energies of 22 transition metals missed by 0.4 eV per atom on average, and a compound carries its elements' errors in proportion.", "The states at the Fermi level are averaged over about 0.1 eV.", "A label such as Pt1 counts that element's sites, in the structure's order.", "The formation energy is relative to bcc Ta, ferromagnetic fcc Ni and fcc Pt.", "Our list of phases has no other structure of this formula, so none was compared.", "r²SCAN can give a metal moments that are too large, or that the real one lacks, and can choose the wrong order."], "caution": "Some of these results are doubtful; see the notes after them.", "structure": {"cell": {"a": 13.942, "b": 3.924, "c": 6.186, "beta": 106.5}, "sites": [["Ta", "2a", 0, 0, 0], ["Ni", "4i", 0.2773, 0, 0.3663], ["Pt", "4i", 0.0996, 0, 0.4502], ["Pt", "4i", 0.1826, 0, 0.9192], ["Pt", "4i", 0.3625, 0, 0.8129], ["Pt", "4i", 0.4528, 0, 0.2745]], "relaxed_in": "r²SCAN", "before_relaxation": {"source": "a calculated one from the Alexandria database", "space_group": "C2/m", "cell": {"a": 14.059, "b": 3.951, "c": 6.231, "beta": 106.54}, "sites": [["Ta", "2a", 0, 0, 0], ["Ni", "4i", 0.276, 0, 0.3693], ["Pt", "4i", 0.0983, 0, 0.4505], ["Pt", "4i", 0.1824, 0, 0.9173], ["Pt", "4i", 0.3621, 0, 0.8127], ["Pt", "4i", 0.4536, 0, 0.2723]]}}, "values": {"formation_energy_eV_per_atom": -0.331, "energy_above_hull_meV_per_atom": 48, "cohesive_energy_eV_per_atom": 6.03, "band_gap_eV": 0.0, "states_at_fermi_level_per_eV_per_atom": 0.92, "unenhanced_sommerfeld_coefficient_mJ_per_K2_per_mol_of_atoms": 2.17, "density_g_per_cm3": 19.03, "volume_Å3_per_atom": 14.75, "magnetic_order": "ferromagnetic", "kind_of_order_is_decided_in_this_method": false, "net_moment_μB_per_formula_unit": 2.73, "formation_energy_with_spin_orbit_eV_per_atom": -0.317, "band_gap_with_spin_orbit_eV": 0.0, "states_at_fermi_level_with_spin_orbit_per_eV_per_atom": 0.93, "dimensions_of_bonding": 3, "is_polar": false, "nearest_neighbours_Å": {"Ni–Pt": 2.64, "Pt–Pt": 2.7, "Ta–Pt": 2.73}, "neighbours": {"Ta": "12 Pt at 2.73 to 2.79 Å [cuboctahedron]", "Ni": "10 Pt at 2.64 to 2.80 Å and 2 Ni at 2.81 Å [cuboctahedron]", "Pt1": "3 Ni (2 at 2.64 and 1 at 2.67 Å), 8 Pt at 2.70 to 3.01 Å and 1 Ta at 2.74 Å [cuboctahedron]", "Pt2": "8 Pt at 2.70 to 2.80 Å, 3 Ni (1 at 2.70 and 2 at 2.80 Å) and 1 Ta at 2.73 Å [cuboctahedron]", "Pt3": "3 Ni (1 at 2.68 and 2 at 2.77 Å), 7 Pt at 2.70 to 2.78 Å and 2 Ta at 2.76 Å [cuboctahedron]", "Pt4": "1 Ni at 2.66 Å, 9 Pt at 2.73 to 2.83 Å and 2 Ta at 2.79 Å [cuboctahedron]"}, "shortest_distances_of_other_pairs_Å": {"Ta–Ni": 3.89, "Ta–Ta": 3.92}, "lowest_mixture_of_other_formulas": [{"formula": "TaPt8", "space_group": "I4/mmm", "share_of_atoms": 0.491, "formation_energy_eV_per_atom": -0.445, "structure_is_by_analogy": true}, {"formula": "NiPt", "space_group": "P4/mmm", "share_of_atoms": 0.291, "formation_energy_eV_per_atom": -0.132, "structure_is_from": "the Materials Project"}, {"formula": "TaNiPt4", "space_group": "Cmmm", "share_of_atoms": 0.218, "formation_energy_eV_per_atom": -0.56, "structure_is_by_analogy": true}], "energy_above_that_mixture_meV_per_atom": 48}, "notes_on_the_results": {"notes": ["The magnetic order is undecided, since the lowest states are too close to rank with confidence."]}, "run_times": {"relaxation_and_ground_state": ["The learned potential PET-OMat, first guess at the structure, which DFT may not use (11 atoms): 8 s on 4 vCPUs (AMD EPYC).", "Our DFT code, r²SCAN single point, 2 runs (11 atoms): 22 s (200 k-points, light settings) and 38 s (72 k-points, spin-polarised) on 4 vCPUs (Intel Xeon).", "Our DFT code, r²SCAN single point, 22 runs (spin-polarised): from 10 s (11 atoms, 200 k-points, light settings) to 3.0 min (44 atoms, 160 k-points) on 16 vCPUs (Intel Xeon), summing to 19 min.", "Our DFT code, r²SCAN relaxation, 2 runs (spin-polarised): 18 s (11 atoms, 240 k-points, 5 steps) and 3.0 min (22 atoms, 320 k-points, 4 steps) on 16 vCPUs.", "Our DFT code, r²SCAN single point with band energies (11 atoms, 640 k-points, bands at 404 k-points, spin-polarised): 79 s on 16 vCPUs (Intel Xeon).", "Our DFT code, r²SCAN single point with density of states (11 atoms, 135 k-points, 1,080-point k-mesh for the density of states, spin-polarised): 35 s on 16 vCPUs (Intel Xeon).", "Our DFT code, r²SCAN+SOC single point with density of states (11 atoms, 135 k-points, 1,080-point k-mesh for the density of states): 2.0 min on 16 vCPUs (Intel Xeon).", "Together these used 7.0 vCPU-hours."]}}